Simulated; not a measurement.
{"formula": "PtCuAuIn", "space_group": "I-4m2", "property": "plasma frequency and Fermi velocity", "method": {"name": "r²SCAN", "program": "The DFT code and BoltzTraP2 26.3.1", "known_error": "In our tests on 28 metals, its plasma frequencies missed the measured ones by 13% in the median and were mostly too high, most of all in the magnets Fe and FeSn, at 1.7 and 2.6 times the measured."}, "notes": ["BoltzTraP2 interpolated the bands from 301 irreducible k-points. The sums over the Fermi surface are at 300 K, without spin–orbit coupling. The plasma frequency is Drude's, unscreened. All electrons are taken to have one mean free path λ, which isn't calculated. Correlations that make electrons heavier are left out."], "values": {"plasma_frequency_eV": 7.35, "rms_fermi_velocity_1e5_m_per_s": 11.0, "resistivity_times_mean_free_path_1e-16_ohm_m2": 10.7, "lowest_plasma_frequency_eV": 6.5, "highest_plasma_frequency_eV": 8.8, "resistivity_times_mean_free_path_along_best_axis_1e-16_ohm_m2": 7.65, "resistivity_times_mean_free_path_along_worst_axis_1e-16_ohm_m2": 13.2}, "structure": {"cell": {"a": 4.015, "c": 7.965}, "sites": [["Pt", "2a", 0, 0, 0], ["Cu", "2c", 0, 0.5, 0.25], ["Au", "2b", 0, 0, 0.5], ["In", "2d", 0, 0.5, 0.75]], "relaxed_in": "r²SCAN", "starting_structure": "a calculated one from the Alexandria database"}, "ground_state": {"method": "r²SCAN", "program": "dft", "energy_above_hull_meV_per_atom": 84, "magnetic_order": "none"}, "notes_on_the_results": {"notes": ["The plasma frequency is 6.50 eV in the ab plane and 8.80 along c, with a root mean square of 7.35. On their own k-mesh, these sums have 0.28 states per eV and atom at the Fermi level.", "The resistivity times λ is 13.2 × 10⁻¹⁶ Ω m² in the ab plane and 7.65 along c, with a harmonic mean of 10.7."]}, "run_times": {"this_property": ["r²SCAN single point with band energies, 3 runs (4 atoms, 800 k-points): from 14 s (bands at 105 k-points) to 31 s (bands at 320 k-points) on 4 vCPUs (Intel Xeon), summing to 73 s.", "BoltzTraP2, band interpolation and Boltzmann transport, 2 runs (4 atoms, 3 bands): 8 s (105 irreducible k-points) and 10 s (301 irreducible k-points) on 4 vCPUs (AMD EPYC).", "Together these used 6.1 vCPU-minutes."]}}